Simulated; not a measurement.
{"formula": "SrCa3Hf4O12", "space_group": "Pm", "property": "doping limits", "method": {"name": "r²SCAN supercells of the charged native defects, at one k-point, corrected for their size, and set against HSE06's band edges", "program": "VASP 6.6.1, with our DFT code for the band edges and the permittivity, and pydefect 0.10.1 for the correction", "known_error": "Where two crystals' limits differed by 0.75 eV or more, the one with the lower value had reached the higher measured carrier density in 26 of 26 p-type pairs, mostly against three oxides, and 36 of 47 n-type ones, and in wide gaps the limits can be too hopeful by 0.7 eV or more."}, "notes": ["A limit is the Fermi level at which the first of these native defects costs nothing, and says nothing of whether a dopant dissolves or is shallow.", "The remaining notes are on the crystal's structure and ground state.", "The gap in r²SCAN is typically 20 to 30% too narrow, by our tests."], "caution": "Some of these results are doubtful; see the notes after them.", "structure": {"cell": {"a": 5.61, "b": 8.022, "c": 5.752, "beta": 89.91}, "sites": [["Sr", "1a", -0.0015, 0, -0.0039], ["Ca", "1a", 0.4754, 0, 0.5063], ["Ca", "1b", 0.4986, 0.5, 0.415], ["Ca", "1b", 0.9782, 0.5, 0.9064], ["Hf", "2c", 0.4884, 0.2531, 0.9591], ["Hf", "2c", 0.9896, 0.2522, 0.4565], ["O", "1a", 0.5664, 0, 0.9201], ["O", "1a", 0.8894, 0, 0.4405], ["O", "1b", 0.0891, 0.5, 0.4894], ["O", "1b", 0.3858, 0.5, 1.0015], ["O", "2c", 0.1965, 0.2093, 0.7491], ["O", "2c", 0.2914, 0.1982, 0.2582], ["O", "2c", 0.6947, 0.3063, 0.6648], ["O", "2c", 0.7904, 0.3024, 0.1591]], "relaxed_in": "r²SCAN", "starting_structure": "a calculated one from the Materials Project"}, "values": {"host_band_gap_eV": 6.07, "p_type_limit_above_valence_band_eV": 1.36, "n_type_limit_below_conduction_band_eV": 0.45, "growth_for_these_limits": "the best for each doping"}, "ground_state": {"method": "r²SCAN", "program": "our DFT code", "energy_above_hull_meV_per_atom": 8, "magnetic_order": "none"}, "notes_on_the_results": {"notes": ["The limits are from vacancies of Sr, Ca, Hf and O; interstitial Sr, Ca, Hf and O; the antisites O on Sr, O on Ca, O on Hf, Sr on O, Ca on O, Hf on O, Hf on Sr, Hf on Ca, Sr on Hf and Ca on Hf. Of the sites of O, only three were calculated. Net charges are in brackets, with any spin. With its electrons paired, each is taken at its usual charges, or, if it has none, at growing charges of both signs, up to one that is too great for it, and beyond 4 only as far as its ions' full charges lead. Unpaired electrons are tried where one of those states has a level for them. A listed state needn't be the defect's stable one anywhere in the gap, and at a high charge may include carriers that the host traps beside it. The supercell has 80 atoms, and its images lie 11.2 Å apart. There, at one mean-value k-point, away from Γ, VASP relaxed 180 defect structures with PBEsol, and then, with r²SCAN, each defect's best at each charge that it held. A relaxation stops, often at its first step in the second functional, once it is predicted to gain under 4 meV more in the first or 8 meV in the second, and that gain is counted. One that runs out of steps may have up to 50 meV left. The size correction (after Kumagai and Oba) uses a static permittivity of 24 to 37 by axis.", "Aligned by the mean electrostatic potential, HSE06's valence-band top lies 0.73 eV below r²SCAN's, and its conduction-band bottom 0.32 eV above r²SCAN's, whose gap is 5.02 eV with the supercell's settings. These values leave out spin–orbit coupling, which narrows the ground state's gap by 0.08 eV. HSE06 can make a gap this wide too narrow, and both limits too hopeful. In our tests the limits were up to 0.7 eV too hopeful in main-group oxides and nitrides, and the gaps fell shortest in salts, while those of titanates and a tantalate were about right. The chemical potentials are bounded by the crystal's competing phases, calculated in our DFT code with r²SCAN at 0 K, and by O₂ at 1000 K and 1 bar, with free energies from CODATA and the NIST-JANAF tables. Any lower form of its own formula is ignored. These energies put the crystal 8 meV per atom above its competing phases of other formulas, which is within the functional's error, so it is taken as level with them, which narrows the chemical potentials' range or fixes them.", "p-type limit: 1.36 eV, counted from the valence-band top into the gap. With the Fermi level there, Hf on Ca (2+) costs nothing. This is with chemical potentials, counted from the elements at 0 K, of −5.33 eV for Sr, −5.34 eV for Ca, −9.63 eV for Hf and −1.10 eV for O, in equilibrium with O₂ gas at 1000 K and 1 bar, solid CaHfO₃ from the Materials Project, solid SrHfO₃ from the Materials Project and solid CaO from the Materials Project.", "In that growth, with the Fermi level at the valence-band top, the formation energies, in the order in which the donors would pin it, are −2.73 eV for Hf on Ca (2+), −2.70 eV for Hf on Sr (2+), −2.15 eV for the O vacancy (2+), −2.14 eV for interstitial Hf (4+), −3.11 eV for Hf on O (6+), −1.21 eV for Ca on O (4+), −0.49 eV for Sr on O (4+), −0.11 eV for Hf on O (5+, spin 1/2), 0.09 eV for interstitial Ca (2+), 1.22 eV for interstitial Sr (2+), 1.94 eV for Ca on O (3+, spin 1/2), 2.06 eV for interstitial Hf (3+, spin 1/2), 3.00 eV for Hf on O (4+), 4.03 eV for O on Hf (4+, spin 1), 3.13 eV for Sr on O (3+, spin 1/2), 1.50 eV for the O vacancy (+, spin 1/2), 4.89 eV for O on Hf (3+, spin 1/2), 7.25 eV for Hf on O (3+, spin 1/2), 6.03 eV for Ca on O (2+), 6.29 eV for O on Hf (2+, spin 1), 7.26 eV for Sr on O (2+), 4.19 eV for O on Ca (+, spin 1/2), 4.87 eV for O on Sr (+, spin 1/2), 11.71 eV for Hf on O (2+, spin 1), 5.90 eV for interstitial Ca (+, spin 1/2), 6.60 eV for interstitial Sr (+, spin 1/2), 7.40 eV for O on Hf (+, spin 1/2), 11.60 eV for Ca on O (+, spin 1/2) and 16.83 eV for Hf on O (+, spin 1/2). Hf on Ca (2+) has 6 O at 2.12 to 2.22 Å, where Ca had 6 O at 2.35 to 2.69 Å.", "n-type limit: 0.45 eV, counted from the conduction-band bottom into the gap. With the Fermi level there, the Sr vacancy (2−) and Ca on Hf (2−) cost nothing. This is with chemical potentials, counted from the elements at 0 K, of −0.60 eV for Sr, −0.61 eV for Ca, −0.03 eV for Hf and −5.88 eV for O, in equilibrium with solid CaHfO₃ from the Materials Project, solid SrHfO₃ from the Materials Project and solid Hf₆O (structure by analogy). The limit depends on how stable solid Hf₆O really is, for which only a predicted structure was used.", "In that growth, with the Fermi level at the conduction-band bottom, the formation energies, in the order in which the acceptors would pin it, are −0.90 eV for the Sr vacancy (2−), −0.90 eV for Ca on Hf (2−), −0.80 eV for the Ca vacancy (2−), −0.25 eV for the Hf vacancy (4−), −0.03 eV for O on Sr (4−), 0.33 eV for O on Hf (6−), 0.47 eV for O on Ca (4−), 0.53 eV for Sr on Hf (2−), 0.61 eV for interstitial O (2−), 3.32 eV for O on Hf (5−, spin 1/2), 3.13 eV for O on Sr (3−, spin 1/2), 3.44 eV for O on Ca (3−, spin 1/2), 4.29 eV for the Hf vacancy (3−, spin 1/2), 6.70 eV for O on Hf (4−), 7.64 eV for Hf on O (4−), 9.02 eV for Ca on O (4−), 9.28 eV for Sr on O (4−), 7.42 eV for Hf on O (3−, spin 1/2), 7.83 eV for Ca on O (3−, spin 1/2), 8.60 eV for Sr on O (3−, spin 3/2), 6.02 eV for O on Sr (2−), 6.21 eV for O on Ca (2−), 10.48 eV for O on Hf (3−, spin 1/2), 7.04 eV for Hf on O (2−), 7.52 eV for Ca on O (2−, spin 1), 3.99 eV for interstitial O (−, spin 1/2), 8.53 eV for Sr on O (2−), 4.84 eV for Ca on Hf (−, spin 1/2), 4.94 eV for the Ca vacancy (−, spin 1/2), 6.14 eV for Sr on Hf (−, spin 1/2), 14.12 eV for O on Hf (2−), 7.51 eV for Hf on O (−, spin 1/2), 7.63 eV for Ca on O (−, spin 1/2), 8.76 eV for Sr on O (−, spin 1/2), 10.91 eV for O on Ca (−, spin 1/2), 11.76 eV for O on Sr (−, spin 1/2) and 18.47 eV for O on Hf (−, spin 1/2). Where a defect costs more at a greater charge, by these energies it never takes that charge with the Fermi level in the gap. Around the Sr vacancy (2−), its 8 nearest O (at first 2.46 to 2.85 Å away) move about 0.15 Å outwards.", "O on Sr (2+), O on Ca (2+), O on Ca (4+) and O on Ca (3+) are left out, since each doesn't hold that charge here, and takes electrons from the valence band or from distant atoms. Whether a defect holds a charge was tested only in PBEsol or r²SCAN, so a state that is left out might be held with the Fermi level between r²SCAN's band edge and HSE06's. One of the runs for O on Hf (2−) gave no usable energy, so a cheaper form may have been missed. A hole or an electron in a wide orbital that is made of a band's own states is taken to move with that band's edge from r²SCAN to HSE06. The formation energies above include that change, which is 0.32 eV for interstitial Ca (+, spin 1/2), 0.73 eV for O on Sr (+, spin 1/2), 0.73 eV for the Ca vacancy (−, spin 1/2), 0.73 eV for O on Sr (−, spin 1/2), 0.64 eV for Sr on O (4−), 0.73 eV for Sr on Hf (−, spin 1/2), 1.28 eV for Ca on O (4−), 0.32 eV for Ca on O (3−, spin 1/2) and 0.73 eV for Ca on Hf (−, spin 1/2)."]}, "run_times": {"this_property": ["Our DFT code, r²SCAN single point (20 atoms, 36 k-points): 23 s on 4 vCPUs (Intel Xeon).", "Our DFT code, HSE06 single point with band energies (20 atoms, 24 k-points, bands at 1 k-point): 90 s on 16 vCPUs (Intel Xeon).", "Our DFT code, r²SCAN single point with band energies (20 atoms, 84 k-points, bands at 4 k-points): 39 s on 4 vCPUs (Intel Xeon).", "Our DFT code, r²SCAN DFPT Γ-point phonons, permittivity and Born charges with their ground state (20 atoms, 36 k-points, further k-points of its own for the field's response): 93 s on 16 vCPUs (AMD EPYC).", "pydefect, finite-size charge corrections, 258 runs: 1 to 4 s each on 4 vCPUs, summing to 8.9 min.", "Its runs, timed or not, include those on the perfect crystal, and any on an element, but not those behind its hull of competing phases."]}}